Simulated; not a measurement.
{"film": "amorphous In–Ga–Zn oxide (In:Ga:Zn = 1:3:6)", "defect": "an added O₂ molecule", "series": "O₂ molecules in amorphous In–Ga–Zn oxide (In:Ga:Zn = 1:3:6), from site to site", "method": "Plane-wave PAW DFT in our DFT code, at the one k-point (¼, ¼, ¼) and at the film's own fixed lattice. r²SCAN found the structures, with the middle of a smooth cutoff at 330 eV in the searches and then at 540 eV. HSE06, DD-PBE0 and HISS are single points at those structures, at 510 eV. DD-PBE0 has 1/ε∞ = 0.288 of exact exchange, by the film's calculated ε∞, and HISS is a double range-separated hybrid. An even number of electrons was relaxed without spin, and then tested for a lower magnetic state in r²SCAN, but not in the hybrids. \"HSE06, relaxed\" is no single point, but has each structure converged again in HSE06. At each charge DFT relaxed starting structures about the site. Where a first round of those gave a form of the wanted sort, with an even number of electrons, a learned potential proposed more. The lowest form of that sort was taken, which needn't be the lowest in the cell. Where hops were searched, it then settled, step by step, into any lower minimum that it reaches with its charge kept, either over less than 0.2 eV or, if that minimum is no hop away, by a way no higher than its lowest hop. The film wasn't annealed about it. The two added O stay bonded: as a molecule at 0, a superoxide at −1 and a peroxide at −2. Unlike other even forms, the molecule was relaxed with spin, as a triplet, and has to keep at least 1.4 of its spin of 2 on its own atoms. Two separate added O may lie lower, and so may the charge −4, as two oxide ions. The first starts lay within about 3.5 Å of the chosen O, and were followed wherever they relaxed to. No dispersion correction was added, which would lower a molecule's energy in the film. Its turning and rattling are treated as harmonic vibrations, which is crude in a wide void. A formation energy has the Fermi level at the same method's conduction edge, counts O from ½O₂ at rest, and has Kumagai and Oba's correction for a charge's images. A level (q/q′) is the Fermi level at which those charges' lowest forms tie. Unless they say otherwise, levels are counted from the same method's conduction edge in the perfect cell, with its atoms at rest, so a positive one is in the band. The valence edge is that cell's highest filled level, and a level under it means that the holes would rather be in the band. Two charges' forms may lie at different places, and what is calculated from both then includes the energy of that move. The edges are from a 2×2×2 mesh through Γ. Electrons that spread over more than a quarter of the atoms are the band's, and give no value. Atoms' charges and spins, lengths and harmonic wavenumbers are r²SCAN's, the last with all but the defect's own atoms held. A free energy adds the ideal gases, those atoms' modes and an O₂'s spin states, less the chosen O's three modes for each O of the film that those atoms include or replace, and no other change in the film's vibrations or edges. To see whether the glass itself had relaxed, each of r²SCAN's forms was undone and relaxed, which can miss a gain. A form one hop away wasn't, and may include one. It's the end of a hop that was recorded, and others may end lower. In, Ga and Zn count as bonded to O, F or N within 2.65, 2.35 and 2.5 Å, and to Cl within 0.35 more. Two anions are bonded within 2.1 Å, or 2.3 with Cl. A metal's count of O leaves out an added O₂. Its bond to O is broken or made if it passes that length by 0.15 Å on both sides. Coordinates are in Å from the middle of the defect's anions, or from the O that has most of a lone hole, as are a form's distances to the chosen site and to other forms. The film's change leaves out any atom that is added or taken out, with its bonds.", "film's_making": "The film is modelled by 8 cubic, periodic and stoichiometric cells of 154 atoms, with no surface and no hydrogen of their own. A learned potential cooled each from a melt, at 10 K/ps from 1,900 to 700 K, at no pressure. r²SCAN relaxed the cells to zero pressure, though a cube keeps a shear stress of about 1 GPa, and aged them: it put a vacancy (neutral, and +2) or a proton at each O, or a hydride beside each metal atom, relaxed, undid that and relaxed again, and kept any form that was over 0.04 eV lower with no O–O or metal–metal bond. A wider search can still find lower ones. A sputtered or ALD film isn't made so, and its structure may differ.", "known_errors": "At 30 sites of ten such defects in three compositions, r²SCAN's search was repeated with up to twice the starts and other random shakes. Of their 55 forms, 51 kept their energy within 0.05 eV. The other four differed by 0.3 to 0.5 eV (20 to 35% of r²SCAN's mean gap), two each way, so a search can miss a lower form. In cells four times as large, relaxed again in r²SCAN at the lower cutoff and with no new search, 55 formation energies moved by 0.13 eV, and 39 levels by 0.12 (root mean squares; both about 9% of that gap). Those of charged added O, of two holes and of two trapped electrons moved by up to 0.5. At the same structures, 16 r²SCAN levels differed in VASP by 0.04 eV, and 47 formation energies by 0.08 (root mean squares; 3 and 6% of that gap). From each method's conduction edge, 27 two-electron levels of added O, and of N, F or Cl in an O's place, lay on average 0.60 eV higher in r²SCAN than in the RPA with G₀W₀'s edge, and 0.42 higher in HSE06 (20 and 14% of G₀W₀'s gap). DD-PBE0's and HISS's differed from the RPA's by 2 and 4% of it (root mean squares).", "lab_check": "No energy or level of this defect in an amorphous film was compared with a measurement, so those and their trends with composition are unchecked. We found no sound measured energy of a peroxide of In, Ga or Zn. In crystals, the enthalpies of making Li₂O₂, SrO₂ and BaO₂ from their metals' oxides and O₂ were compared with measured ones, at 298 K and with r²SCAN's harmonic modes. HSE06's were too high by 0.29 eV for each added O (a root mean square; 49% of their size), which misses our bar of 0.2 eV, DD-PBE0's by 49%, HISS's by 41% and r²SCAN's by 27%. HSE06's changes between metals were off by 17% of the measured changes, within our bar of 50%. HSE06's gap of amorphous InGaZnO₄ is 21% under measured ones, and DD-PBE0's and HISS's are 8 to 9% over.", "cell": {"atoms": "In7 Ga21 Zn42 O84", "side_Å": 12.59, "film's_density_g/cm³": 5.44}, "site": "cell 7, site 131, an O that was chosen beside its cell's widest void", "cell's_gap_eV": {"r²SCAN": 1.67, "HSE06": 2.87, "DD-PBE0": 3.94, "HISS": 3.77, "HSE06, relaxed": 2.91}, "calculated_static_permittivity_in_the_correction": 11.7, "charges": [{"charge": "0", "starting_structures": "28, of which 1 shared their charge with a band, or had another spin on the molecule", "it_is": "a triplet O₂ molecule", "bonds": ["O–O at 1.208 Å"], "its_anions": [{"atom": "O", "its_metals_(and_how_many_O_each_has)": "none", "Bader_charge_e": -0.08, "spin": 0.9}, {"atom": "O", "its_metals_(and_how_many_O_each_has)": "none", "Bader_charge_e": -0.02, "spin": 0.96}], "from_the_chosen_site_Å": 2.46, "film's_change": {"furthest_move": "O by 0.18 Å"}, "atoms_within_3.5_Å_xyz": "O 0.53 0.19 -0.22; O -0.53 -0.19 0.22; O 1.24 -0.39 2.31; O -1.84 -1.26 -1.83; O -1.93 2.25 0.58; Zn 1.34 1.10 -2.52; O 0.65 2.76 -1.34; O 1.51 -0.98 -2.62; Zn -0.34 -1.15 -2.96; O 1.60 -2.78 0.30; Zn 2.34 -1.95 -1.21; Zn -1.67 -1.57 2.48; Ga 1.97 -2.04 1.96; Zn -1.31 3.02 -1.12; O -3.01 -0.42 1.72", "its_own_atoms'_wavenumbers_cm⁻¹": [1566, 179, 168, 120, 94, 64], "formation_energy_eV": {"r²SCAN": 0.2, "HSE06": 0.57, "DD-PBE0": 0.55, "HISS": 0.49, "HSE06, relaxed": 0.56}, "to_add_for_a_free_energy_eV": {"against": "0.2 bar of O₂", "100 °C": 0.59, "250 °C": 0.81}}, {"charge": "−1", "starting_structures": "14", "it_is": "a superoxide ion", "bonds": ["O–O at 1.329 Å"], "its_anions": [{"atom": "O", "its_metals_(and_how_many_O_each_has)": "Zn at 2.11 Å (3 O), Zn at 2.13 Å (4 O)", "Bader_charge_e": -0.49, "spin": 0.37}, {"atom": "O", "its_metals_(and_how_many_O_each_has)": "Zn at 2.36 Å (4 O)", "Bader_charge_e": -0.3, "spin": 0.56}], "from_the_chosen_site_Å": 2.54, "film's_change": {"furthest_move": "Zn by 0.85 Å", "move_over_0.5_Å": "2 Zn and 1 O", "bonds_broken": "2 Zn–O", "bonds_made": "1 Zn–O"}, "its_own_atoms'_wavenumbers_cm⁻¹": [1153, 406, 268, 206, 171, 132], "highest_filled_Kohn–Sham_level,_where_it's_over_the_valence_edge_and_lies_at_the_defect,_from_the_conduction_edge_eV": {"r²SCAN": -0.6, "HSE06": -1.89, "DD-PBE0": -3.0, "HISS": -2.95, "HSE06, relaxed": -1.7}, "formation_energy_eV": {"r²SCAN": 0.0, "HSE06": 0.15, "DD-PBE0": -0.29, "HISS": -0.24, "HSE06, relaxed": 0.12}, "of_which_the_images'_correction_in_r²SCAN_eV": 0.1, "to_add_for_a_free_energy_eV": {"against": "0.2 bar of O₂", "100 °C": 0.68}}, {"charge": "−2", "starting_structures": "40", "it_is": "a peroxide ion", "bonds": ["O–O at 1.469 Å"], "its_anions": [{"atom": "O", "its_metals_(and_how_many_O_each_has)": "Zn at 1.92 Å (3 O), Ga at 1.93 Å (4 O)", "Bader_charge_e": -0.73}, {"atom": "O", "its_metals_(and_how_many_O_each_has)": "Zn at 1.98 Å (3 O), In at 2.27 Å (5 O)", "Bader_charge_e": -0.7}], "from_the_chosen_site_Å": 3.92, "film's_change": {"furthest_move": "O by 1.52 Å", "move_over_0.5_Å": "3 O and 3 Zn", "bonds_broken": "5 Zn–O", "bonds_made": "1 In–O and 2 Zn–O"}, "its_own_atoms'_wavenumbers_cm⁻¹": [905, 621, 492, 338, 226, 178], "highest_filled_Kohn–Sham_level,_where_it's_over_the_valence_edge_and_lies_at_the_defect,_from_the_conduction_edge_eV": {"r²SCAN": -1.01, "HSE06": -2.23, "DD-PBE0": -3.33, "HSE06, relaxed": -2.12}, "formation_energy_eV": {"r²SCAN": -0.41, "HSE06": -0.42, "DD-PBE0": -1.33, "HISS": -1.28, "HSE06, relaxed": -0.46}, "of_which_the_images'_correction_in_r²SCAN_eV": 0.4, "to_add_for_a_free_energy_eV": {"against": "0.2 bar of O₂"}}], "between_the_charges'_forms_in_r²SCAN_Å": {"0 and −1": 0.2, "0 and −2": 6.4, "−1 and −2": 6.4}, "levels_from_the_conduction_edge_eV": {"(0/−2)": {"r²SCAN": -0.31, "HSE06": -0.49, "DD-PBE0": -0.94, "HISS": -0.89, "HSE06, relaxed": -0.51}, "(0/−1)": {"r²SCAN": -0.2, "HSE06": -0.42, "DD-PBE0": -0.84, "HISS": -0.73, "HSE06, relaxed": -0.44}, "(−1/−2)": {"r²SCAN": -0.42, "HSE06": -0.57, "DD-PBE0": -1.04, "HISS": -1.04, "HSE06, relaxed": -0.59}}, "correlation_energy_U,_the_second_electron's_level_less_the_first's_eV": {"r²SCAN": -0.22, "HSE06": -0.15, "DD-PBE0": -0.2, "HISS": -0.31, "HSE06, relaxed": -0.15}, "stablest_of_these_charges_at_the_conduction_edge,_before_any_hop": {"r²SCAN": "−2", "HSE06": "−2", "DD-PBE0": "−2", "HISS": "−2", "HSE06, relaxed": "−2"}, "those_methods_agree_on_it": true, "note_on_the_runs": "A run of rough relaxations has up to four, with the time of all and the steps of the longest.", "run_times": ["rough r²SCAN relaxations of a search, in our DFT code, 8 runs (154 to 156 atoms): 41 to 1,177 s each on 8 vCPUs (AMD EPYC, Intel Xeon).", "rough r²SCAN relaxations of a search, in our DFT code, 28 runs (154 to 156 atoms): 85 to 2,320 s each on 4 vCPUs (AMD EPYC, Intel Xeon).", "relaxations with a learned potential, and not DFT, 2 runs (156 atoms): 6 to 8 s each on one shared H100.", "r²SCAN relaxation and single point, in our DFT code (156 atoms): 619 s on 16 vCPUs (AMD EPYC).", "single points in HSE06, DD-PBE0, HISS, with the search for lower states, in our DFT code, 3 runs (156 atoms): 37 to 121 s each on one H100.", "HSE06 relaxation and single point, in our DFT code (156 atoms): 1,316 s on 32 vCPUs (AMD EPYC).", "r²SCAN force constants by finite differences, in our DFT code, 4 runs (154 to 156 atoms): 387 to 2,507 s each on 8 vCPUs (AMD EPYC, Intel Xeon).", "r²SCAN relaxation and single point, in our DFT code, 3 runs (154 to 156 atoms): 149 to 314 s each on 8 vCPUs (AMD EPYC, Intel Xeon).", "HSE06 relaxation and single point, in our DFT code, 2 runs (156 atoms): 26 to 52 s each on one H100.", "the molecule O₂ in each method, in our DFT code (2 atoms): 270 s on 8 vCPUs (AMD EPYC).", "r²SCAN relaxation and single point, in our DFT code (154 atoms): 21 s on one H200.", "single points in HSE06, DD-PBE0, HISS, with the search for lower states, in our DFT code (154 atoms): 49 s on one H200.", "HSE06 relaxation and single point, in our DFT code (154 atoms): 24 s on one H200.", "single points in r²SCAN, HSE06, DD-PBE0, HISS, with the search for lower states, in our DFT code (154 atoms): 91 s on one H200.", "single points in HSE06, with the search for lower states, in our DFT code (154 atoms): 38 s on one H200."]}